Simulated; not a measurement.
{"formula": "Ba2GaSnP", "space_group": "P2_1/m", "property": "dielectric response", "method": {"name": "r²SCAN perturbation theory for the field, and r²SCAN+rVV10 finite displacements for the vibrations, at 0 K", "program": "dft", "known_error": "In our tests against measurements, in r²SCAN, electronic permittivities were typically 5% off (81 crystals)."}, "notes": ["HSE06, or a U, can also open a gap in a crystal that is really a metal, and an insulator's response then doesn't apply to it.", "The remaining notes are on the crystal's structure and ground state.", "The ground state's two gaps alone don't show whether spin–orbit coupling has inverted the bands."], "caution": "The crystal's structure or ground state is in some doubt; see the notes after the results.", "values": {"static_permittivity": null, "electronic_permittivity": null, "ionic_permittivity": null, "refractive_index": null, "principal_refractive_indices": null, "birefringence": null, "reflectance_below_the_gap": null, "electronic_polarisability_Å3_per_formula_unit": null, "static_permittivity_tensor": null, "electronic_permittivity_tensor": null, "born_charges_e": null, "infrared_active_frequencies_cm-1": null, "permittivity_that_each_adds": null, "other_optical_frequencies_cm-1": null, "highest_polar_longitudinal_frequency_cm-1": null}, "structure": {"cell": {"a": 7.852, "b": 4.573, "c": 10.045, "beta": 107.56}, "sites": [["Ba", "2e", 0.1965, 0.25, 0.3975], ["Ba", "2e", 0.233, 0.25, 0.9675], ["Ga", "2e", 0.5208, 0.25, 0.7411], ["Sn", "2e", 0.6711, 0.25, 0.3001], ["P", "2e", 0.8254, 0.25, 0.8263]], "relaxed_in": "r²SCAN+rVV10", "starting_structure": "a calculated one from the Alexandria database"}, "ground_state": {"method": "r²SCAN+rVV10", "program": "dft", "energy_above_hull_meV_per_atom": 10, "magnetic_order": "none"}, "notes_on_the_results": {"notes": ["No permittivity is given. In r²SCAN+rVV10 the crystal has no gap, so it screens a steady field completely.", "The crystal has no gap in r²SCAN+rVV10, and a separate run found one of 0.24 eV in HSE06. Band gap in HSE06, with spin–orbit coupling: 0.23 eV, against 0.24 eV without it. With it the least direct gap is 0.60 eV.", "The remaining notes are on the crystal's structure and ground state.", "The ground state's bands, in r²SCAN+rVV10, touch or overlap only slightly, and that functional can close a real gap."]}}